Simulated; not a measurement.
{"film": "borosilicate glass with four B to 15 Si", "guest": "Re", "charge": "0", "method": "Plane-wave PAW DFT in our DFT code, at Γ, in fixed periodic cells with one added atom of the guest. Many starts were proposed by a learned potential, and r²SCAN found every structure here, with a cutoff of 330 eV, coarse grids and a held total spin. Energies are single points at those structures, with a free spin and the program's search for lower electronic states, in r²SCAN, r²SCAN+rVV10 and PBEsol at 570 eV, and in HSE06 and DD-PBE0 at 510 eV. (The cutoffs are smooth, and the program's warnings quote their upper ends, 10% higher.) Another method may prefer another site, spin or path than r²SCAN's. DD-PBE0 is PBE0 with 1/ε∞ of exact exchange, here 0.47. A full shell with a wide gap was tested for a magnetic state only in r²SCAN. There is no spin–orbit coupling, and no thermal or zero-point term. A cell's highest filled and lowest empty Kohn–Sham levels are given where they lie at the guest, shifted for its images, which can put them outside the gap.", "cells": "The film is modelled by 5 periodic cells, with no surface, which were chosen from 12 for a low energy and a wide gap. Each was built from chosen groups, with no dangling bond, by Wooten, Winer and Weaire's bond switching on our own rough springs, at a chosen 2.12 g/cm³, so its chemistry is assumed, and a deposited film has more defects. The learned potential PET-MAD-S 1.6 then relaxed each, with or without a brief anneal, and kept whichever of 40 or more local disturbances lowered it, and r²SCAN+rVV10 relaxed it to zero stress. This record uses 2 of them.", "check_against_measurements": "This film and charge haven't been checked. In the method's main check, which it missed, singly charged ions' barriers in SiO₂ and As₂Se₃ were about a quarter too low. Six looser comparisons were from 56% too low to 31% too high, and four disputed or doubtful measurements were missed by factors of 2 to 9.", "known_errors": "Cells' barriers scatter by a median 21% of their mean. A missed chain leaves a barrier too high, and a missed site too low. Searched twice as hard from another seed, 11 barriers under 2.8 eV moved by a mean of 7% (37% at worst). Higher ones are usually too high: 11 moved by a mean of 12% (39% at worst), mostly downwards. The RPA, at r²SCAN's structures, differed from 113 full shells' barriers by a mean of 4%, and VASP's r²SCAN from 14 barriers by 1%. In cells four times as large, 9 barriers at charge +1 moved by a mean of 1.4%, and 3 other saddles weren't found again. Real films have rarer and deeper traps, and other defects, than a few small cells do.", "film_alone": {"atoms_in_a_cell": {"Si": 30, "B": 8, "O": 72}, "density_g_per_cm3": 2.11, "r²SCAN_permittivity_at_Γ_as_a_median_of_three_cells": {"static": 3.62, "optical": 2.11}, "gap_at_Γ_eV": {"r²SCAN": 6.36, "r²SCAN+rVV10": 6.22, "PBEsol": 5.68, "HSE06": 7.48, "DD-PBE0": 10.54}}, "definitions": "A cell's barrier is the highest top on the lowest chain of hops found that takes the guest from its lowest site to a site at least 10 Å away, and counts from the lowest site. The search, in r²SCAN, pulled the guest from the low sites in many directions, ran elastic bands between some of them, converged the saddles that mattered, and relaxed to both sides of each. The other methods were run only at the first site and r²SCAN's one or two highest tops, so they can miss their own highest. It's that atom's own barrier, with no field and no other defect. The charge is the whole cell's, and the barrier has no correction for its images. The film's strain energy is that of its atoms as they stand, with the guest taken away, over the untouched film. Its lasting change compares the last site with the first, each emptied and relaxed. Two of the film's atoms count as bonded up to 0.33 Å over their covalent radii's sum, unless both are Si, Ge, B or P and they share two or more N, O or C neighbours. A bond is listed as broken or made only if their distance also changes by over 0.5 Å, and a metal's contacts with metals, Si or Ge aren't listed.", "this_charge's_mean_energy_over_the_stablest_at_mid-gap_eV": {"r²SCAN": 0.0, "HSE06": 0.16}, "mean_barrier_eV": {"r²SCAN": 2.28, "r²SCAN+rVV10": 2.26, "PBEsol": 2.42, "HSE06": 2.23, "DD-PBE0": 1.99}, "methods_spread_percent_of_r²SCAN's": 19, "methods_agree_on_the_cells'_order": true, "rates": {"about": "log₁₀ of the rate a second of such a move, from each method's mean barrier, with an assumed prefactor of 10¹³ a second, no field, and the film and the charge unchanged. An error of 0.2 eV is 1.5 powers of ten at 400 °C.", "100 °C": {"r²SCAN": -17.8, "r²SCAN+rVV10": -17.5, "PBEsol": -19.7, "HSE06": -17.1, "DD-PBE0": -13.9, "r²SCAN's_slowest_and_fastest_cells": [-21.6, -13.9]}, "400 °C": {"r²SCAN": -4.1, "r²SCAN+rVV10": -3.9, "PBEsol": -5.1, "HSE06": -3.7, "DD-PBE0": -1.9, "r²SCAN's_slowest_and_fastest_cells": [-6.2, -1.9]}}, "by_cell": {"cell 1": {"search": "7 paths that a learned potential proposed, 367 pulls (62 of them drawing together atoms of the film that had lost a bond) and 29 bands met 248 sites and 45 converged saddles, in 24,503 force calls, of which the last 4,491 gained little or nothing.", "barrier_eV": {"r²SCAN": 2.56, "r²SCAN+rVV10": 2.56, "PBEsol": 2.76, "HSE06": 2.45, "DD-PBE0": 2.02}, "r²SCAN": {"lowest_site": {"film's_bonds_changed": {"broken": {"Si–O": 1, "B–O": 1}}, "neighbours_Å": "O 1.68, B 2.11, O 2.21, Si 2.38", "guest's_Bader_charge_e": 0.72, "cell's_moment_μB": 1.0, "guest's_Hirshfeld_moment_μB": 0.61, "highest_filled_level": {"over_the_film's_valence_edge_eV": 2.83, "share_on_the_guest": 0.48}, "lowest_empty_level": {"over_the_film's_valence_edge_eV": 4.39, "share_on_the_guest": 0.49}, "film's_strain_energy_eV": 10.94, "atoms_within_3.6_Å_of_the_guest_xyz": "O 1.11 -0.60 -1.10; B -0.53 -1.73 1.09; O -0.38 2.09 0.63; Si -2.02 -0.41 -1.19; B 0.75 2.02 1.53; O 1.98 1.85 0.95; O -1.35 -1.36 2.14; O -0.21 -3.06 0.95; O 1.80 2.18 -1.70; O -1.72 -1.15 -2.62; O -2.87 0.93 -1.57; O -3.18 -1.28 -0.41"}, "highest_top": {"distance_from_the_lowest_site_Å": 4.4, "film's_bonds_changed_since_then": {"broken": {"B–O": 1}, "made": {"Si–O": 1, "B–O": 1}}, "neighbours_Å": "B 1.90, O 2.01, O 2.12", "guest's_Bader_charge_e": 0.59, "cell's_moment_μB": 1.0, "guest's_Hirshfeld_moment_μB": 0.86, "highest_filled_level": {"over_the_film's_valence_edge_eV": 4.22, "share_on_the_guest": 0.74}, "lowest_empty_level": {"over_the_film's_valence_edge_eV": 5.82, "share_on_the_guest": 0.73}, "film's_strain_energy_eV": 6.95, "atoms_within_3.6_Å_of_the_guest_xyz": "B 0.79 1.00 1.40; O -1.37 -0.61 1.33; O -1.84 -0.04 -1.04; O 1.72 -0.19 1.46; Si -2.53 -0.88 0.28; O 0.71 -0.75 -2.68; O 2.08 1.19 -1.77; O 2.75 -1.15 -0.86; O 0.64 1.93 2.36; Si 2.22 -0.39 -2.19; Si 3.08 -0.43 0.59; B -2.22 -0.08 -2.36; O -2.56 -2.40 -0.22; B -0.03 -0.01 -3.58"}, "hops": [{"top_eV": 1.93, "neighbours_at_the_top_Å": "O 1.75, O 2.17, B 2.24, B 2.24, O 2.39, Si 2.45", "next_site_eV": 0.21, "neighbours_there_Å": "O 1.85, O 2.14, B 2.16, O 2.36, Si 2.40", "guest_moves_Å": 0.4, "film's_largest_move_Å": 2.0}, {"top_eV": 1.02, "neighbours_at_the_top_Å": "O 2.06, O 2.09, B 2.15", "next_site_eV": 0.35, "neighbours_there_Å": "O 2.01, O 2.11, B 2.17, B 2.23", "guest_moves_Å": 0.6, "film's_largest_move_Å": 1.7}, {"top_eV": 1.16, "top_is": "the highest point of a pull or a band, as no saddle converged", "neighbours_at_the_top_Å": "B 2.23, O 2.36, O 2.42", "next_site_eV": 1.03, "neighbours_there_Å": "O 1.85, O 2.15, Si 2.39, B 2.45", "guest_moves_Å": 3.7, "film's_largest_move_Å": 1.2, "lesser_sites_passed": 7}, {"top_eV": 2.56, "neighbours_at_the_top_Å": "B 1.90, O 2.01, O 2.12", "next_site_eV": 0.72, "neighbours_there_Å": "O 2.03, O 2.15, B 2.17", "guest_moves_Å": 6.0, "film's_largest_move_Å": 1.2, "lesser_sites_passed": 11}, {"top_eV": 1.47, "neighbours_at_the_top_Å": "O 2.00, B 2.11, O 2.29", "next_site_eV": 0.65, "neighbours_there_Å": "O 1.87, B 2.03, O 2.26", "guest_moves_Å": 2.0, "film's_largest_move_Å": 1.0, "lesser_sites_passed": 2}, {"top_eV": 1.83, "neighbours_at_the_top_Å": "O 1.91, O 2.06, B 2.07", "next_site_eV": 0.91, "neighbours_there_Å": "O 1.85, O 1.94, B 2.15, Si 2.43, O 2.62", "guest_moves_Å": 2.9, "film's_largest_move_Å": 1.0, "lesser_sites_passed": 2}], "film's_bonds_changed_at_the_end": {"broken": {"Si–O": 1, "B–O": 1}, "made": {"Si–O": 1, "B–O": 1}}, "lasting_change_in_the_film_eV": 0.0}}, "cell 2": {"search": "8 paths that a learned potential proposed, 242 pulls and 22 bands met 159 sites and 38 converged saddles, in 18,084 force calls, of which the last 1,329 gained little or nothing.", "barrier_eV": {"r²SCAN": 1.99, "r²SCAN+rVV10": 1.96, "PBEsol": 2.09, "HSE06": 2.01, "DD-PBE0": 1.95}, "r²SCAN": {"lowest_site": {"film's_bonds_changed": {"broken": {"B–O": 2}}, "neighbours_Å": "O 1.93, O 1.97, B 2.12, B 2.18", "guest's_Bader_charge_e": 1.14, "cell's_moment_μB": 3.0, "guest's_Hirshfeld_moment_μB": 2.44, "highest_filled_level": {"over_the_film's_valence_edge_eV": 2.66, "share_on_the_guest": 0.58}, "lowest_empty_level": {"over_the_film's_valence_edge_eV": 4.36, "share_on_the_guest": 0.62}, "film's_strain_energy_eV": 10.54, "atoms_within_3.6_Å_of_the_guest_xyz": "O -1.61 -1.02 -0.33; O 1.64 0.22 1.08; B 1.39 0.63 -1.47; B -0.98 1.39 -1.37; O 1.80 -0.25 -2.42; O 2.00 1.83 -1.34; O -1.25 2.63 -0.89; O -1.36 1.06 -2.65; O 1.14 -2.64 -1.32; O -1.00 2.48 1.80; Si 3.21 -0.11 1.11; Si -2.77 -1.66 -1.23"}, "highest_top": {"distance_from_the_lowest_site_Å": 3.5, "film's_bonds_changed_since_then": {"made": {"B–O": 2}}, "neighbours_Å": "O 2.04, B 2.17, O 2.20, B 2.37", "guest's_Bader_charge_e": 0.62, "cell's_moment_μB": 3.0, "guest's_Hirshfeld_moment_μB": 2.81, "highest_filled_level": {"over_the_film's_valence_edge_eV": 2.96, "share_on_the_guest": 0.52}, "lowest_empty_level": {"over_the_film's_valence_edge_eV": 4.99, "share_on_the_guest": 0.78}, "film's_strain_energy_eV": 4.46, "atoms_within_3.6_Å_of_the_guest_xyz": "O -1.57 0.11 -1.31; B -1.93 0.99 0.13; O 1.57 -0.77 1.34; B -1.20 0.07 2.05; O -2.39 0.32 1.25; O 1.55 -2.65 -0.38; O -0.66 1.11 2.87; O -1.22 -1.19 2.69; B 2.21 -0.03 2.37; O -1.66 -2.77 0.65; Si 2.10 -2.35 1.09; O -2.60 2.07 -0.32; Si -1.97 0.30 -2.89; B -1.83 -2.98 -0.67; O 2.59 1.23 2.15"}, "hops": [{"top_eV": 1.73, "neighbours_at_the_top_Å": "O 2.04, B 2.16, B 2.26, O 2.38", "next_site_eV": 0.65, "neighbours_there_Å": "O 2.00, O 2.07, B 2.14, B 2.21", "guest_moves_Å": 2.6, "film's_largest_move_Å": 1.4, "lesser_sites_passed": 4}, {"top_eV": 1.62, "neighbours_at_the_top_Å": "O 2.05, O 2.27, B 2.71", "next_site_eV": 0.06, "neighbours_there_Å": "O 1.92, O 2.08, B 2.22, Si 2.46", "guest_moves_Å": 3.4, "film's_largest_move_Å": 1.7, "lesser_sites_passed": 6}, {"top_eV": 1.99, "neighbours_at_the_top_Å": "O 2.04, B 2.17, O 2.20, B 2.37", "next_site_eV": 1.3, "neighbours_there_Å": "O 2.13, O 2.20, B 2.24", "guest_moves_Å": 2.9, "film's_largest_move_Å": 1.2, "lesser_sites_passed": 3}, {"top_eV": 1.98, "neighbours_at_the_top_Å": "O 2.05, O 2.44, Si 2.45, O 2.53", "next_site_eV": 1.03, "neighbours_there_Å": "O 2.05, B 2.13, O 2.20", "guest_moves_Å": 3.9, "film's_largest_move_Å": 1.3, "lesser_sites_passed": 4}, {"top_eV": 1.68, "neighbours_at_the_top_Å": "B 2.10, O 2.16", "next_site_eV": 0.98, "neighbours_there_Å": "O 2.10, B 2.12, O 2.13", "guest_moves_Å": 1.4, "film's_largest_move_Å": 0.7}, {"top_eV": 1.84, "neighbours_at_the_top_Å": "O 2.03, B 2.15, O 2.49", "next_site_eV": 0.62, "neighbours_there_Å": "O 1.90, O 2.14, B 2.33, Si 2.38", "guest_moves_Å": 3.6, "film's_largest_move_Å": 1.4, "lesser_sites_passed": 2}], "film's_bonds_changed_at_the_end": {"broken": {"Si–O": 1}, "made": {"B–O": 2}}, "lasting_change_in_the_film_eV": 0.0}}}, "doubts": ["Some of these results are doubtful; see the notes after them."], "notes_on_the_results": {"doubts": ["In the single step over the highest top in cell 2, one of the film's atoms moves 1.2 Å, and the guest only 0.4 Å. That may be what frees the guest, or a lower chain may avoid it.", "The search in cell 2 was still finding lower chains or sites near its end."]}, "run_times": ["further relaxations at one charge, in r²SCAN at the searches' cutoff, in our DFT code, 2 runs (111 atoms): 318 to 471 s each on one H100.", "a stretch of the search for hops, in r²SCAN at the searches' cutoff, in our DFT code, 5 runs (111 atoms): 860 to 4,212 s each on one H100.", "searches for saddles and their ends with a learned potential, and not DFT, 4 runs (111 atoms): 255 to 460 s each on one shared H100.", "saddles from proposed paths, in r²SCAN at the searches' cutoff, in our DFT code, 2 runs (111 atoms): 904 to 978 s each on one H100.", "bands that could complete a lower chain, in r²SCAN at the searches' cutoff, in our DFT code, 3 runs (111 atoms): 22 to 258 s each on one H100.", "single points in r²SCAN, with the search for lower states, in our DFT code, 6 runs (110 to 111 atoms): 382 to 1,263 s each on 8 vCPUs (AMD EPYC 9755).", "single points in r²SCAN, then r²SCAN+rVV10, then PBEsol, with the search for lower states, in our DFT code, 5 runs (111 atoms): 254 to 360 s each on 8 vCPUs (AMD EPYC 9755).", "single points in HSE06, then DD-PBE0, with the search for lower states, in our DFT code, 5 runs (111 atoms): 28 to 42 s each on one H100.", "relaxations of the film with the guest taken out, in r²SCAN at the searches' cutoff, in our DFT code, 2 runs (110 atoms): 416 to 565 s each on 4 vCPUs (AMD EPYC 9755)."]}